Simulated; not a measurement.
{"formula": "Sr4RuNbO8", "space_group": "Cmmm", "property": "altermagnetism and spin splitting", "method": {"name": "r²SCAN", "program": "dft", "known_error": "Its classing of a given order agreed with a second analysis for all 137 antiferromagnets in our tests, so it is as sure as the calculated order and structure."}, "notes": ["The remaining notes are on the crystal's structure and ground state.", "r²SCAN can choose the wrong magnetic order, or give one to a crystal that really has none."], "caution": "The crystal's structure or ground state is in some doubt; see the notes after the results.", "structure": {"cell": {"a": 5.64, "b": 12.631, "c": 5.565}, "sites": [["Sr", "4i", 0, 0.3532, 0], ["Sr", "4j", 0, 0.1437, 0.5], ["Ru", "2a", 0, 0, 0], ["Nb", "2c", 0.5, 0, 0.5], ["O", "4i", 0, 0.163, 0], ["O", "4j", 0, 0.3387, 0.5], ["O", "8o", 0.2545, 0, 0.2529]], "relaxed_in": "r²SCAN", "starting_structure": "a calculated one, made by putting other elements into a structure from the Materials Project or the Crystallography Open Database and relaxing it with the learned potential PET-OMat"}, "values": {"is_altermagnet": false, "largest_spin_moment_within_a_sphere_μB": 0.6}, "ground_state": {"method": "r²SCAN", "program": "dft", "energy_above_hull_meV_per_atom": 13, "magnetic_order": "antiferromagnetic"}, "notes_on_the_results": {"notes": ["In the calculated order, spins are parallel out to 5.64 Å, and opposed in all of the Ru–Ru pairs at 6.92 Å and in none at 7.92 Å. The real crystal's pattern can be another.", "It isn't an altermagnet, since a translation takes one spin's atoms to the other's, which makes the two spins' bands the same at every k-point. None of the orders that were searched is one.", "The remaining notes are on the crystal's structure and ground state.", "Without a U, the gap in r²SCAN of a compound with moments on an open d shell can be several times too narrow.", "The ground state leaves out spin–orbit coupling, which is strong on Ru, and can change or remove the moments, and with them the order and any gap."]}}